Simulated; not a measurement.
{"material": "AgMg(110) on Mo₂C(110) (ζ-Fe₂N structure)", "family": "metal films on conducting carbides and nitrides", "design": {"metal": "AgMg(110)", "substrate": "Mo2C(110)"}, "interface": "AgMg(110) on Mo₂C(110) (ζ-Fe₂N structure)", "metal_structure": "caesium chloride", "model": "A clean film on a clean face, at 0 K. It is strained to a common cell with at least six of its atoms to a layer, and never to a smaller one or a multiple of that, even where the two lattices match, so it usually meets the face at many different sites. The work of adhesion is the work to part them, or twice the metal's surface energy if that is less. The contact angle follows from it by the Young–Dupré equation.", "method": "r²SCAN+rVV10 with PAW at 450 eV, in the DFT code. The learned potential PET-MAD searched for the face's reconstruction and the film's placing, and DFT relaxed the lowest that it found, with the ceramic's lower half held and the film's outer layers rigid. There is no dipole correction. Each material's crystal and surface energy, and an insulator's band edges, were calculated once beforehand, and aren't among this design's timed runs.", "check_against_measurements": {"summary": "The work of adhesion was compared with published wetting, mostly read at second hand (Samsonov 1980, Xiao 1996, Nicholas 1998, Frage 2002, and others). Nearly all is of liquid drops, whose works were divided by 0.78, the median ratio of the liquids' measured tensions to the calculated surface energies. Only six pairs on these crystals were scored, too few for a verdict. Changes between Ag, Cu, Co and Ni on TiN were 0.89 J/m² off, against 1.68 for predicting none. The one change of substrate was 2.7 J/m² off, against a single doubtful angle for Co on ZrN, so the least change is supported only for a change of metal. On TiN and TiC, Ag, Cu, Co and Sn came out 0.5 to 1.2 J/m² too high. Pairs that reacted in the laboratory or were disputed were left out, though some are allowed here, such as Co on TiC. The angle was not scored, and the height is unchecked. Those six are all on the rock salt structure. Two that were found later, Cu on Mo₂C and Ag on Ti₂SnC, were missed by 0.1 and 0.2 J/m². The second was calculated to wet fully, so its value is just twice silver's surface energy. The other structures are unchecked, as are films of Sb, Bi and compounds.", "properties": {"work of adhesion": {"bar": "missed, with an error in a change of 1.30 J/m² where at most 0.45 was allowed, on 4 independent changes where 8 were needed", "least_change_taken_as_resolved": "1.5 J/m²"}}}, "warnings": ["The film is perfectly ordered, and none of its elements is let gather at a face. Its contact angle is only formal."], "work_of_adhesion_J_per_m2": 2.18, "work_to_part_J_per_m2": 2.54, "work_to_part_before_sides_relax_J_per_m2": 3.21, "work_to_part_by_PET_MAD_J_per_m2": 2.11, "given_back_as_sides_relax_J_per_m2": {"film": 0.47, "ceramic": 0.2}, "contact_angle_degrees": 0, "metal_surface_energy_J_per_m2": 1.09, "ceramic_surface_energy_mean_of_both_faces_J_per_m2": 3.33, "first_layer_above_highest_ceramic_atom_angstrom": 1.99, "first_layer_to_nearest_ceramic_atom": {"Ag–Mo": {"least_angstrom": 2.65, "mean_angstrom": 2.84, "film_atoms": 8, "film_atoms_near_the_least": 8, "near_means_within_angstrom": 0.35}, "Ag–C": {"least_angstrom": 2.38, "mean_angstrom": 3.31, "film_atoms": 8, "film_atoms_near_the_least": 2, "near_means_within_angstrom": 0.35}, "Mg–Mo": {"least_angstrom": 2.71, "mean_angstrom": 2.89, "film_atoms": 8, "film_atoms_near_the_least": 7, "near_means_within_angstrom": 0.35}, "Mg–C": {"least_angstrom": 2.34, "mean_angstrom": 3.19, "film_atoms": 8, "film_atoms_near_the_least": 2, "near_means_within_angstrom": 0.35}}, "in_the_top_angstrom_of_a_cell_of_the_bare_face": "4 Mo and 2 C", "area_angstrom2": 119.5, "film_principal_strains": [0.0095, -0.0319], "angle_as_laid_between_film_shortest_in_plane_bond_and_face_shortest_repeat_degrees": 20.2, "k_mesh": [3, 2, 1], "crystals": ["Mo₂C is indexed in Pbcn, with a = 4.718 Å, b = 6.040 Å, c = 5.197 Å, as DFT relaxed it. It started from the Materials Project's entry mp-1552, which PET-MAD relaxed first.", "AgMg is indexed in Pm-3m, with a = 3.288 Å, as DFT relaxed it. It started from the Crystallography Open Database's entry 1509456, which PET-MAD relaxed first."], "structure_relaxed_by_PET_MAD": {"cell_angstrom": [[-7.664, 5.197, 0.0], [-7.664, -10.395, 0.0], [0.0, 0.0, 30.231]], "elements": ["Mo", "Mo", "Mo", "Mo", "Mo", "Mo", "Mo", "Mo", "Mo", "Mo", "Mo", "Mo", "C", "C", "C", "C", "C", "C", "C", "C", "C", "C", "C", "C", "Mo", "Mo", "Mo", "Mo", "Mo", "Mo", "Mo", "Mo", "Mo", "Mo", "Mo", "Mo", "Mo", "Mo", "Mo", "Mo", "Mo", "Mo", "Mo", "Mo", "Mo", "Mo", "Mo", "Mo", "C", "C", "C", "C", "C", "C", "C", "C", "C", "C", "C", "C", "Mo", "Mo", "Mo", "Mo", "Mo", "Mo", "Mo", "Mo", "Mo", "Mo", "Mo", "Mo", "Mo", "Mo", "Mo", "Mo", "Mo", "Mo", "Mo", "Mo", "Mo", "Mo", "Mo", "Mo", "C", "C", "C", "C", "C", "C", "C", "C", "C", "C", "C", "C", "Mo", "Mo", "Mo", "Mo", "Mo", "Mo", "Mo", "Mo", "Mo", "Mo", "Mo", "Mo", "Mg", "Mg", "Mg", "Mg", "Mg", "Mg", "Mg", "Mg", "Ag", "Ag", "Ag", "Ag", "Ag", "Ag", "Ag", "Ag", "Mg", "Mg", "Mg", "Mg", "Mg", "Mg", "Mg", "Mg", "Ag", "Ag", "Ag", "Ag", "Ag", "Ag", "Ag", "Ag", "Mg", "Mg", "Mg", "Mg", "Mg", "Mg", "Mg", "Mg", "Ag", "Ag", "Ag", "Ag", "Ag", "Ag", "Ag", "Ag", "Mg", "Mg", "Mg", "Mg", "Mg", "Mg", "Mg", "Mg", "Ag", "Ag", "Ag", "Ag", "Ag", "Ag", "Ag", "Ag"], "positions_angstrom": [[-11.03, -2.988, 5.5], [-3.366, 2.209, 5.5], [-3.366, -2.988, 5.5], [-14.864, -4.809, 5.5], [-7.199, 0.388, 5.5], [-7.199, -4.809, 5.5], [-8.489, -2.085, 6.356], [-8.489, -7.283, 6.356], [-8.489, 3.112, 6.356], [-4.656, -5.712, 6.356], [-12.32, -5.712, 6.356], [-4.656, -0.514, 6.356], [-10.36, -1.188, 5.951], [-10.36, -6.386, 5.951], [-2.696, -1.188, 5.951], [-6.528, -6.607, 5.952], [-6.528, 3.788, 5.952], [-6.528, -1.41, 5.952], [-7.717, -3.892, 7.166], [-7.717, -9.089, 7.166], [-7.717, 1.306, 7.166], [-11.549, -3.905, 7.166], [-3.885, 1.293, 7.166], [-3.885, -3.905, 7.166], [-9.634, -4.823, 7.127], [-1.97, 0.374, 7.127], [-9.634, 0.374, 7.127], [-13.467, -2.974, 7.127], [-5.802, 2.224, 7.127], [-5.802, -2.974, 7.127], [-6.932, -5.63, 8.102], [-14.597, -5.63, 8.102], [-6.932, -0.432, 8.102], [-10.766, -2.167, 8.102], [-10.766, -7.365, 8.102], [-3.101, -2.167, 8.102], [-8.235, -2.992, 8.992], [-8.235, -8.189, 8.992], [-8.235, 2.206, 8.992], [-12.068, -4.805, 8.992], [-4.404, 0.393, 8.992], [-4.404, -4.805, 8.992], [-5.556, -7.382, 9.909], [-5.556, 3.013, 9.909], [-5.556, -2.185, 9.909], [-9.388, -0.414, 9.909], [-9.388, -5.612, 9.909], [-1.724, -0.414, 9.909], [-7.485, -6.497, 9.95], [-7.485, 3.898, 9.95], [-7.485, -1.299, 9.95], [-11.317, -1.299, 9.95], [-11.317, -6.497, 9.95], [-3.652, -1.299, 9.95], [-12.478, -3.902, 10.857], [-4.82, 1.296, 10.862], [-4.819, -3.897, 10.854], [-8.641, -3.895, 10.858], [-8.649, -9.092, 10.854], [-8.65, 1.308, 10.845], [-14.402, -4.795, 10.904], [-6.744, 0.401, 10.914], [-6.74, -4.798, 10.911], [-10.567, -3.01, 10.888], [-10.578, -8.202, 10.906], [-2.912, -3.001, 10.905], [-11.73, -0.395, 11.802], [-11.71, -5.591, 11.814], [-4.075, -0.4, 11.827], [-7.911, -2.19, 11.82], [-7.884, -7.408, 11.82], [-7.888, 2.993, 11.816], [-12.975, -3.006, 12.7], [-5.312, 2.17, 12.728], [-5.318, -2.997, 12.702], [-9.128, -4.808, 12.697], [-1.494, 0.412, 12.699], [-9.124, 0.427, 12.707], [-6.446, -5.574, 13.652], [-14.104, -5.559, 13.674], [-6.497, -0.367, 13.715], [-10.286, -2.268, 13.628], [-10.28, -7.424, 13.68], [-2.648, -2.208, 13.681], [-12.212, -1.29, 13.66], [-12.192, -6.487, 13.661], [-4.559, -1.269, 13.706], [-8.4, -1.291, 13.708], [-8.352, -6.541, 13.684], [-8.376, 3.888, 13.655], [-9.52, -3.855, 14.713], [-9.535, -9.057, 14.659], [-9.558, 1.36, 14.668], [-13.329, -3.916, 14.669], [-5.731, 1.252, 14.708], [-5.746, -3.992, 14.728], [-7.602, -3.055, 14.529], [-7.568, -8.276, 14.632], [-7.641, 2.143, 14.574], [-11.394, -4.732, 14.541], [-3.772, 0.477, 14.584], [-3.801, -4.7, 14.472], [-9.125, -0.43, 15.426], [-8.672, -5.523, 15.414], [-1.054, -0.332, 15.389], [-12.42, -2.275, 15.426], [-5.023, 2.981, 15.387], [-5.112, -2.243, 15.417], [-8.347, 5.75, 17.988], [-12.218, 8.266, 18.062], [-10.112, 2.583, 16.685], [-13.965, 5.611, 16.808], [-12.292, 0.418, 17.294], [-15.703, 3.034, 17.467], [-14.512, -2.112, 17.467], [-18.266, 0.438, 17.466], [-11.09, 5.228, 17.476], [-7.363, 3.069, 17.447], [-12.98, 3.123, 18.06], [-9.018, 0.418, 18.027], [-15.099, 0.503, 17.802], [-10.859, -1.907, 17.701], [-17.548, -2.596, 16.735], [-13.488, -4.912, 16.863], [-10.265, 7.048, 19.984], [-6.439, 4.469, 20.002], [-12.121, 4.495, 20.127], [-8.29, 1.91, 20.076], [-14.098, 1.803, 20.13], [-10.273, -0.772, 20.146], [-16.093, -0.789, 19.997], [-12.246, -3.368, 19.786], [-9.352, 4.422, 20.096], [-13.2, 7.021, 20.17], [-11.108, 1.835, 19.781], [-14.944, 4.448, 19.994], [-13.207, -0.793, 19.861], [-17.038, 1.797, 19.833], [-15.037, -3.307, 20.162], [-18.893, -0.705, 20.179], [-8.359, 5.748, 22.406], [-12.191, 8.347, 22.406], [-10.275, 3.15, 22.406], [-14.107, 5.748, 22.406], [-12.191, 0.551, 22.406], [-16.023, 3.15, 22.406], [-14.107, -2.048, 22.406], [-17.939, 0.551, 22.406], [-11.233, 5.748, 22.407], [-7.401, 3.15, 22.407], [-13.149, 3.15, 22.407], [-9.317, 0.551, 22.407], [-15.065, 0.551, 22.407], [-11.233, -2.048, 22.407], [-16.981, -2.048, 22.407], [-13.149, -4.647, 22.407], [-10.275, 7.048, 24.731], [-6.442, 4.449, 24.731], [-12.191, 4.449, 24.731], [-8.359, 1.85, 24.731], [-14.107, 1.85, 24.731], [-10.275, -0.749, 24.731], [-16.023, -0.749, 24.731], [-12.191, -3.347, 24.731], [-9.317, 4.449, 24.731], [-13.149, 7.048, 24.731], [-11.233, 1.85, 24.731], [-15.065, 4.449, 24.731], [-13.149, -0.749, 24.731], [-16.981, 1.85, 24.731], [-15.065, -3.347, 24.731], [-18.897, -0.749, 24.731]]}, "structure_relaxed_by_DFT": {"cell_angstrom": [[-7.664, 5.197, 0.0], [-7.664, -10.395, 0.0], [0.0, 0.0, 30.231]], "elements": ["Mo", "Mo", "Mo", "Mo", "Mo", "Mo", "Mo", "Mo", "Mo", "Mo", "Mo", "Mo", "C", "C", "C", "C", "C", "C", "C", "C", "C", "C", "C", "C", "Mo", "Mo", "Mo", "Mo", "Mo", "Mo", "Mo", "Mo", "Mo", "Mo", "Mo", "Mo", "Mo", "Mo", "Mo", "Mo", "Mo", "Mo", "Mo", "Mo", "Mo", "Mo", "Mo", "Mo", "C", "C", "C", "C", "C", "C", "C", "C", "C", "C", "C", "C", "Mo", "Mo", "Mo", "Mo", "Mo", "Mo", "Mo", "Mo", "Mo", "Mo", "Mo", "Mo", "Mo", "Mo", "Mo", "Mo", "Mo", "Mo", "Mo", "Mo", "Mo", "Mo", "Mo", "Mo", "C", "C", "C", "C", "C", "C", "C", "C", "C", "C", "C", "C", "Mo", "Mo", "Mo", "Mo", "Mo", "Mo", "Mo", "Mo", "Mo", "Mo", "Mo", "Mo", "Mg", "Mg", "Mg", "Mg", "Mg", "Mg", "Mg", "Mg", "Ag", "Ag", "Ag", "Ag", "Ag", "Ag", "Ag", "Ag", "Mg", "Mg", "Mg", "Mg", "Mg", "Mg", "Mg", "Mg", "Ag", "Ag", "Ag", "Ag", "Ag", "Ag", "Ag", "Ag", "Mg", "Mg", "Mg", "Mg", "Mg", "Mg", "Mg", "Mg", "Ag", "Ag", "Ag", "Ag", "Ag", "Ag", "Ag", "Ag", "Mg", "Mg", "Mg", "Mg", "Mg", "Mg", "Mg", "Mg", "Ag", "Ag", "Ag", "Ag", "Ag", "Ag", "Ag", "Ag"], "positions_angstrom": [[-11.03, -2.988, 5.5], [-3.366, 2.209, 5.5], [-3.366, -2.988, 5.5], [-14.864, -4.809, 5.5], [-7.199, 0.388, 5.5], [-7.199, -4.809, 5.5], [-8.489, -2.085, 6.356], [-8.489, -7.283, 6.356], [-8.489, 3.112, 6.356], [-4.656, -5.712, 6.356], [-12.32, -5.712, 6.356], [-4.656, -0.514, 6.356], [-10.36, -1.188, 5.951], [-10.36, -6.386, 5.951], [-2.696, -1.188, 5.951], [-6.528, -6.607, 5.952], [-6.528, 3.788, 5.952], [-6.528, -1.41, 5.952], [-7.717, -3.892, 7.166], [-7.717, -9.089, 7.166], [-7.717, 1.306, 7.166], [-11.549, -3.905, 7.166], [-3.885, 1.293, 7.166], [-3.885, -3.905, 7.166], [-9.634, -4.823, 7.127], [-1.97, 0.374, 7.127], [-9.634, 0.374, 7.127], [-13.467, -2.974, 7.127], [-5.802, 2.224, 7.127], [-5.802, -2.974, 7.127], [-6.932, -5.63, 8.102], [-14.597, -5.63, 8.102], [-6.932, -0.432, 8.102], [-10.766, -2.167, 8.102], [-10.766, -7.365, 8.102], [-3.101, -2.167, 8.102], [-8.235, -2.992, 8.992], [-8.235, -8.189, 8.992], [-8.235, 2.206, 8.992], [-12.068, -4.805, 8.992], [-4.404, 0.393, 8.992], [-4.404, -4.805, 8.992], [-5.556, -7.382, 9.909], [-5.556, 3.013, 9.909], [-5.556, -2.185, 9.909], [-9.388, -0.414, 9.909], [-9.388, -5.612, 9.909], [-1.724, -0.414, 9.909], [-7.485, -6.497, 9.95], [-7.485, 3.898, 9.95], [-7.485, -1.299, 9.95], [-11.317, -1.299, 9.95], [-11.317, -6.497, 9.95], [-3.652, -1.299, 9.95], [-12.471, -3.908, 10.869], [-4.81, 1.293, 10.872], [-4.812, -3.906, 10.869], [-8.643, -3.893, 10.874], [-8.641, -9.084, 10.871], [-8.642, 1.309, 10.86], [-14.404, -4.776, 10.884], [-6.747, 0.417, 10.891], [-6.742, -4.779, 10.887], [-10.574, -3.019, 10.886], [-10.58, -8.214, 10.886], [-2.917, -3.017, 10.882], [-11.73, -0.41, 11.808], [-11.718, -5.606, 11.814], [-4.073, -0.412, 11.817], [-7.9, -2.186, 11.811], [-7.885, -7.39, 11.81], [-7.89, 3.002, 11.809], [-13.002, -2.987, 12.697], [-5.361, 2.182, 12.715], [-5.362, -3.001, 12.707], [-9.173, -4.811, 12.702], [-1.535, 0.392, 12.684], [-9.184, 0.418, 12.697], [-6.494, -5.568, 13.623], [-14.162, -5.542, 13.627], [-6.535, -0.367, 13.667], [-10.332, -2.272, 13.626], [-10.338, -7.43, 13.652], [-2.702, -2.209, 13.643], [-12.243, -1.279, 13.67], [-12.257, -6.472, 13.655], [-4.608, -1.264, 13.685], [-8.438, -1.324, 13.673], [-8.402, -6.56, 13.66], [-8.424, 3.868, 13.637], [-9.585, -3.882, 14.716], [-9.594, -9.09, 14.622], [-9.624, 1.349, 14.649], [-13.391, -3.897, 14.642], [-5.781, 1.276, 14.668], [-5.791, -3.955, 14.698], [-7.671, -3.069, 14.56], [-7.648, -8.279, 14.628], [-7.696, 2.137, 14.562], [-11.463, -4.722, 14.534], [-3.838, 0.469, 14.575], [-3.852, -4.708, 14.51], [-8.995, -0.392, 15.377], [-8.728, -5.571, 15.372], [-1.087, -0.36, 15.361], [-12.563, -2.233, 15.418], [-5.056, 2.987, 15.374], [-5.121, -2.219, 15.402], [-8.423, 5.774, 17.942], [-12.275, 8.34, 18.043], [-10.167, 2.611, 16.673], [-13.984, 5.644, 16.787], [-12.366, 0.42, 17.282], [-15.686, 3.09, 17.437], [-14.675, -2.086, 17.419], [-18.287, 0.461, 17.407], [-11.17, 5.266, 17.418], [-7.411, 3.093, 17.395], [-12.979, 3.12, 18.045], [-9.105, 0.448, 18.0], [-15.143, 0.567, 17.69], [-10.808, -1.865, 17.526], [-17.66, -2.614, 16.643], [-13.562, -4.904, 16.795], [-10.334, 7.06, 19.918], [-6.517, 4.486, 19.931], [-12.188, 4.521, 20.092], [-8.36, 1.921, 20.034], [-14.172, 1.796, 20.076], [-10.376, -0.781, 20.074], [-16.163, -0.762, 19.897], [-12.324, -3.339, 19.604], [-9.455, 4.389, 19.974], [-13.307, 7.001, 20.059], [-11.19, 1.823, 19.82], [-15.033, 4.437, 19.953], [-13.274, -0.773, 19.79], [-17.081, 1.841, 19.764], [-15.088, -3.276, 20.099], [-18.957, -0.644, 20.133], [-8.4, 5.741, 22.337], [-12.232, 8.34, 22.337], [-10.316, 3.143, 22.337], [-14.148, 5.741, 22.337], [-12.232, 0.544, 22.337], [-16.064, 3.143, 22.337], [-14.148, -2.055, 22.337], [-17.981, 0.544, 22.337], [-11.274, 5.741, 22.337], [-7.442, 3.143, 22.337], [-13.19, 3.143, 22.337], [-9.358, 0.544, 22.337], [-15.106, 0.544, 22.337], [-11.274, -2.055, 22.337], [-17.023, -2.055, 22.337], [-13.19, -4.654, 22.337], [-10.316, 7.041, 24.662], [-6.484, 4.442, 24.662], [-12.232, 4.442, 24.662], [-8.4, 1.843, 24.662], [-14.148, 1.843, 24.662], [-10.316, -0.755, 24.662], [-16.064, -0.755, 24.662], [-12.232, -3.354, 24.662], [-9.358, 4.442, 24.662], [-13.19, 7.041, 24.662], [-11.274, 1.843, 24.662], [-15.106, 4.442, 24.662], [-13.19, -0.755, 24.662], [-17.022, 1.843, 24.662], [-15.106, -3.354, 24.662], [-18.939, -0.755, 24.662]]}, "work_of_adhesion_is_capped": "The calculated work to part is larger than the metal's own work of cohesion, so the work of adhesion is the latter. The work to part is the interface's, and a margin of under about 0.1 J/m² doesn't settle which would break first.", "run_times": ["search of a film's placings with PET-MAD (172 atoms): 126 s on 16 vCPUs (Intel Xeon).", "r²SCAN+rVV10 relaxation of a slab, 5 runs (64 to 172 atoms): 58 to 877 s each on 16 vCPUs (AMD EPYC)."]}